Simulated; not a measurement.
{"material": "amorphous Y₀.₇Hf₀.₃O₁.₆₅ on GaN", "family": "amorphous insulators on GaN and silicon carbide", "design": {"channel": "GaN", "host": "Y", "guest": "Hf", "share": 0.3, "nitrogen": 0}, "what": "one cell of amorphous Y₀.₇Hf₀.₃O₁.₆₅", "formula": "Hf11Y26O61", "method": "Quenched from the melt with the learned potential PET-MAD, which also gave the vibrations, and relaxed with its cell in r²SCAN (our DFT code). The gap with vibrations is from one snapshot, so its difference from the gap at rest is noisy. A gap is at Γ. It passes over one filled level for every 20 anions, and up to as many empty ones that are spread over fewer than ten atoms. The optical permittivity is from r²SCAN in VASP.", "check_against_measurements": {"summary": "Barriers for holes were compared with 18 photoemission values from three groups, mostly of simple oxides on GaN. A change of insulator within one group's values was 0.63 eV off, against 1.03 eV for predicting no change, but among the metal oxides alone it was hardly better than predicting no change. Barriers for electrons failed the same check (1.6 eV off, no better than no change), and oxynitrides, the interface's own dipole and the other properties are unchecked.", "properties": {"barrier for holes": {"bar": "missed, with an error in a change of 0.63 eV, where 0.5 was allowed and predicting no change gives 1.03", "least_change_taken_as_resolved": "0.65 eV"}}, "failed": {"barrier for electrons": "an error in a change of 1.63 eV, against a bar of 0.50 and 1.60 for predicting no change"}}, "known_limit": "Against 12 measured cases on GaN and SiC, ten of this method's conduction edges were within about 0.8 eV, as often high as low. MgO's was about 3 eV too low, and that of an oxide of Al and Ti 1.5 eV too high. So a change in the barrier for electrons between insulators was no better than predicting none.", "caveats": ["By our own rule, a cell is partly crystallised if its cations' strongest Bragg peak is over half a perfect crystal's. Glassy ones have 0.15 to 0.4 of it, and some lie between.", "The hybrid's gaps of these glasses can miss those of real films by about 2 eV either way. Silica's is 9.9 eV against a measured 8.9 (Afanas'ev and Stesmans, 2000), and MgO's barriers on GaN are 2.3 eV for holes and 0.1 for electrons, against a measured 1.2 and 2.8 (Supardan and colleagues, 2019)."], "quench_ps": 13.8, "partly_crystallised": false, "density_g_cm3": 6.445, "optical_permittivity_zz": 3.941, "gap_ev": {"r2scan": 4.479, "hse06": 5.502, "dielectric_dependent_pbe0": 6.282, "dielectric_dependent_pbe0_with_vibrations": 6.057}, "cations": {"Hf": {"anions_around": 6.273, "median_bond_angstrom": 2.102}, "Y": {"anions_around": 6.577, "median_bond_angstrom": 2.325}}, "largest_force_left_ev_angstrom": 0.04, "structure_from_learned_potential": {"lattice_angstrom": [[11.096, 0.0, 0.0], [0.0, 11.096, 0.0], [0.0, 0.0, 11.096]], "sites_fractional": [["O", 0.0207, 0.9048, 0.3127], ["Y", 0.9384, 0.2838, 0.0199], ["O", 0.0955, 0.2536, 0.6401], ["O", 0.7771, 0.9646, 0.7755], ["Y", 0.7546, 0.5866, 0.5464], ["Y", 0.3963, 0.9672, 0.2301], ["O", 0.0289, 0.6073, 0.8973], ["Y", 0.4406, 0.1384, 0.552], ["O", 0.3614, 0.4985, 0.5117], ["O", 0.7983, 0.6285, 0.1485], ["Hf", 0.6288, 0.2206, 0.0996], ["O", 0.3143, 0.2002, 0.9281], ["O", 0.0283, 0.1606, 0.1501], ["O", 0.3886, 0.4675, 0.8258], ["O", 0.8512, 0.1597, 0.6269], ["Hf", 0.3285, 0.6785, 0.3913], ["Hf", 0.8692, 0.9826, 0.9332], ["Y", 0.825, 0.4435, 0.2664], ["O", 0.2622, 0.9923, 0.8006], ["Y", 0.4123, 0.4399, 0.0889], ["O", 0.7047, 0.107, 0.2277], ["O", 0.9472, 0.6468, 0.6583], ["Y", 0.4834, 0.4033, 0.3797], ["Hf", 0.9532, 0.2618, 0.5218], ["O", 0.6258, 0.0578, 0.5824], ["O", 0.504, 0.7235, 0.4041], ["O", 0.2752, 0.8274, 0.3091], ["O", 0.1634, 0.5005, 0.6667], ["O", 0.7658, 0.3326, 0.1166], ["Y", 0.0746, 0.7594, 0.7533], ["Y", 0.7038, 0.172, 0.7619], ["O", 0.7931, 0.9929, 0.4248], ["Hf", 0.889, 0.6937, 0.9961], ["O", 0.5181, 0.3137, 0.2086], ["O", 0.4157, 0.5602, 0.2551], ["O", 0.1624, 0.6095, 0.3538], ["O", 0.2457, 0.3776, 0.1664], ["O", 0.9855, 0.8416, 0.9081], ["O", 0.6594, 0.5145, 0.3755], ["Y", 0.413, 0.599, 0.6705], ["Y", 0.0478, 0.5659, 0.5055], ["Hf", 0.3953, 0.0291, 0.9289], ["Hf", 0.344, 0.8654, 0.6913], ["O", 0.886, 0.4287, 0.5812], ["O", 0.9894, 0.1095, 0.8991], ["O", 0.5221, 0.0352, 0.373], ["Y", 0.6686, 0.9308, 0.1224], ["O", 0.5069, 0.0634, 0.0767], ["Y", 0.9079, 0.0768, 0.2762], ["Y", 0.1666, 0.2416, 0.2773], ["O", 0.0546, 0.8994, 0.6115], ["O", 0.5477, 0.3322, 0.9689], ["O", 0.3269, 0.9812, 0.5541], ["O", 0.9888, 0.4239, 0.1611], ["O", 0.2735, 0.5882, 0.0332], ["O", 0.8902, 0.6062, 0.3957], ["O", 0.2803, 0.7149, 0.7978], ["Y", 0.6067, 0.8724, 0.472], ["Hf", 0.4391, 0.289, 0.8187], ["O", 0.2273, 0.054, 0.2633], ["O", 0.3277, 0.2551, 0.6783], ["O", 0.7912, 0.5919, 0.8758], ["Hf", 0.2307, 0.3574, 0.5602], ["O", 0.474, 0.8713, 0.863], ["O", 0.0737, 0.3547, 0.8827], ["Y", 0.9337, 0.4713, 0.7753], ["O", 0.7449, 0.7863, 0.5894], ["Hf", 0.6781, 0.14, 0.4147], ["Y", 0.1598, 0.9567, 0.4418], ["O", 0.0414, 0.1282, 0.4241], ["O", 0.5467, 0.5816, 0.0004], ["O", 0.7475, 0.8209, 0.9667], ["O", 0.8838, 0.9419, 0.1184], ["O", 0.7382, 0.112, 0.9749], ["Y", 0.11, 0.9164, 0.1346], ["O", 0.5073, 0.1173, 0.802], ["Y", 0.8673, 0.9584, 0.5997], ["O", 0.5767, 0.2697, 0.4809], ["Y", 0.1991, 0.5089, 0.868], ["O", 0.7961, 0.3534, 0.8585], ["O", 0.7012, 0.8182, 0.2867], ["O", 0.0915, 0.3763, 0.4365], ["O", 0.8296, 0.2566, 0.3772], ["O", 0.2774, 0.7362, 0.5623], ["Y", 0.1502, 0.1698, 0.8071], ["Y", 0.3969, 0.7367, 0.9924], ["Y", 0.1359, 0.5472, 0.1726], ["Y", 0.597, 0.657, 0.2299], ["O", 0.5022, 0.796, 0.6468], ["Hf", 0.6463, 0.4751, 0.8692], ["O", 0.2941, 0.9166, 0.0462], ["O", 0.0262, 0.7243, 0.1296], ["O", 0.3204, 0.2633, 0.4305], ["O", 0.5063, 0.8128, 0.1385], ["Y", 0.6582, 0.7925, 0.7788], ["O", 0.5927, 0.3426, 0.7384], ["Y", 0.8895, 0.7629, 0.279], ["O", 0.6129, 0.587, 0.7188]]}, "structure_after_r2scan": {"lattice_angstrom": [[11.165, 0.051, -0.02], [0.051, 10.851, -0.078], [-0.02, -0.078, 11.169]], "sites_fractional": [["O", 0.0281, 0.9112, 0.314], ["Y", 0.9364, 0.2831, 0.0064], ["O", 0.0774, 0.2404, 0.6313], ["O", 0.783, 0.9712, 0.7709], ["Y", 0.7417, 0.5918, 0.5273], ["Y", 0.4017, 0.9682, 0.228], ["O", 0.0321, 0.6218, 0.8937], ["Y", 0.4338, 0.1344, 0.5493], ["O", 0.3456, 0.4744, 0.5067], ["O", 0.8087, 0.6313, 0.1482], ["Hf", 0.6323, 0.2256, 0.1031], ["O", 0.3128, 0.2071, 0.9298], ["O", 0.0306, 0.1359, 0.1305], ["O", 0.3876, 0.4735, 0.8279], ["O", 0.8207, 0.1613, 0.5918], ["Hf", 0.3479, 0.6589, 0.4058], ["Hf", 0.8646, 0.9873, 0.9319], ["Y", 0.8438, 0.447, 0.262], ["O", 0.2531, 0.99, 0.8062], ["Y", 0.4096, 0.4331, 0.0917], ["O", 0.6994, 0.1087, 0.2307], ["O", 0.9534, 0.6693, 0.6636], ["Y", 0.5065, 0.4187, 0.3835], ["Hf", 0.9386, 0.276, 0.5153], ["O", 0.6201, 0.0385, 0.5775], ["O", 0.5262, 0.6205, 0.488], ["O", 0.4031, 0.8201, 0.3598], ["O", 0.143, 0.4908, 0.6672], ["O", 0.7705, 0.3406, 0.1097], ["Y", 0.0763, 0.7832, 0.7664], ["Y", 0.7011, 0.1764, 0.7536], ["O", 0.7991, 0.9814, 0.409], ["Hf", 0.8966, 0.7001, 0.0006], ["O", 0.5234, 0.3204, 0.212], ["O", 0.4286, 0.5667, 0.2574], ["O", 0.1779, 0.6389, 0.3541], ["O", 0.2584, 0.3827, 0.1942], ["O", 0.9986, 0.8587, 0.9308], ["O", 0.677, 0.5111, 0.3458], ["Y", 0.4339, 0.5872, 0.6621], ["Y", 0.0584, 0.5931, 0.5109], ["Hf", 0.3909, 0.0308, 0.9293], ["Hf", 0.3392, 0.8588, 0.6932], ["O", 0.8717, 0.4392, 0.5822], ["O", 0.9773, 0.1172, 0.8809], ["O", 0.5214, 0.0426, 0.3731], ["Y", 0.6652, 0.9306, 0.1191], ["O", 0.506, 0.0671, 0.0746], ["Y", 0.8995, 0.0838, 0.268], ["Y", 0.156, 0.2409, 0.2665], ["O", 0.0515, 0.9153, 0.6106], ["O", 0.5475, 0.3272, 0.9678], ["O", 0.3183, 0.9781, 0.5614], ["O", 0.0099, 0.4023, 0.1639], ["O", 0.2715, 0.5817, 0.0378], ["O", 0.898, 0.617, 0.3973], ["O", 0.2715, 0.7171, 0.806], ["Y", 0.5798, 0.8601, 0.464], ["Hf", 0.4354, 0.2915, 0.8171], ["O", 0.2253, 0.0377, 0.2608], ["O", 0.3176, 0.2576, 0.6809], ["O", 0.8045, 0.5746, 0.8991], ["Hf", 0.2154, 0.3481, 0.5538], ["O", 0.4688, 0.8704, 0.8605], ["O", 0.0717, 0.3596, 0.8806], ["Y", 0.9352, 0.4821, 0.7695], ["O", 0.7336, 0.7877, 0.5804], ["Hf", 0.68, 0.1348, 0.4244], ["Y", 0.1509, 0.995, 0.4497], ["O", 0.0302, 0.148, 0.4056], ["O", 0.5509, 0.5742, 0.0101], ["O", 0.7506, 0.8224, 0.9554], ["O", 0.8703, 0.9317, 0.1241], ["O", 0.7384, 0.1125, 0.9822], ["Y", 0.1024, 0.928, 0.1273], ["O", 0.5039, 0.1157, 0.7973], ["Y", 0.8583, 0.9494, 0.5892], ["O", 0.5724, 0.2687, 0.4878], ["Y", 0.1984, 0.5171, 0.8614], ["O", 0.7978, 0.3421, 0.8458], ["O", 0.6827, 0.8063, 0.2886], ["O", 0.0782, 0.3935, 0.4345], ["O", 0.8227, 0.2643, 0.3686], ["O", 0.2819, 0.7178, 0.5738], ["Y", 0.1459, 0.1727, 0.8012], ["Y", 0.3933, 0.7327, 0.9871], ["Y", 0.141, 0.5504, 0.1811], ["Y", 0.6088, 0.6442, 0.1974], ["O", 0.4978, 0.8001, 0.6449], ["Hf", 0.6531, 0.4732, 0.8768], ["O", 0.2948, 0.9144, 0.0479], ["O", 0.0278, 0.723, 0.1362], ["O", 0.2813, 0.219, 0.4382], ["O", 0.5095, 0.8103, 0.1242], ["Y", 0.6513, 0.8063, 0.7707], ["O", 0.5862, 0.3504, 0.7377], ["Y", 0.8834, 0.7786, 0.2837], ["O", 0.6213, 0.5992, 0.7429]]}, "run_times": ["r²SCAN and HSE06 on the channel's crystal in our DFT code (4 atoms): 11 s on 16 vCPUs (Intel Xeon).", "melt, quench and vibrations of the glass with PET-MAD, 6 runs (98 atoms): 1,055 to 2,148 s each on 4 vCPUs (AMD EPYC, Intel Xeon).", "r²SCAN relaxation of the glass in our DFT code, 6 runs (98 atoms): 150 to 453 s each on 16 vCPUs (AMD EPYC, Intel Xeon).", "levels of the glass in our DFT code, once with HSE06 and twice with dielectric-dependent PBE0, 6 runs (98 atoms): 297 to 705 s each on 16 vCPUs (AMD EPYC, Intel Xeon).", "melt and quench of the insulator on the channel with PET-MAD, 10 runs (283 atoms): 652 to 1,603 s each on 16 vCPUs (AMD EPYC, Intel Xeon).", "r²SCAN relaxation of the stack in our DFT code, 10 runs (373 atoms): 377 to 908 s each on 16 vCPUs (AMD EPYC, Intel Xeon)."]}